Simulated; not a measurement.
{"title": "Selective deposition: the packing of a layer of MeSO₃H [methanesulfonic acid] on amorphous SiO₂ with 4.1 OH per nm²", "series": [{"series": "Selective deposition: a layer of MeSO₃H [methanesulfonic acid] on each surface", "what_changes": "the surface"}, {"series": "Selective deposition: a layer of each inhibitor on amorphous SiO₂ with 4.1 OH per nm²", "what_changes": "the inhibitor"}], "layer": "a layer of CH₃SO₃ from MeSO₃H, held by O–Si bonds, in place of some of the face's OH", "equation": "MeSO₃H + OH* → CH₃SO₃* + H₂O", "notation": "A star marks what is bound to the surface.", "method": {"slab": "The slab was cut from a glass that the learned potential PET-MAD-S 1.6 quenched from the melt, and that r²SCAN+rVV10 relaxed to zero stress. Its lower part is held, and the cut bonds there are capped with H or OH. That potential chose which silanols to condense, and annealed the top, and r²SCAN+rVV10 then chose among several forms. For this record DFT relaxed all but the 34 held atoms of the slab's 101 (Si₂₉H₁₂O₆₀), in a periodic cell of 12.05 by 12.04 Å at 91° (1.45 nm²) that is 27.5 Å high.", "dft": "Plane-wave PAW DFT, with a cutoff of 540 eV (around which the plane waves fade out), the Γ point alone, Gaussian smearing of 0.01 eV and a dipole correction. Each gas is one molecule in a box, at the same cutoff. Structures were converged on r²SCAN+rVV10's own forces, nearly always to 0.04 eV/Å, and to 0.1 unless a doubt says otherwise, by our optimiser, in which a learned potential only chooses the next point. Each energy is then a single point with a search for lower electronic states, magnetic ones included. The values in HSE06-D3(BJ), optB88-vdW, rev-vdW-DF2 and ωB97M-V are such single points on r²SCAN+rVV10's structures, and not those methods' own minima or saddles.", "form": "Its form is the product of a first reaction on the clean face: condensation of its O–H with the face's O–H group. Our rule on r²SCAN+rVV10's rates picked it as the likeliest to last, of the forms that were calculated.", "search": "Molecules were added one at a time, from 477 starts in all, which the potential PET-MAD (PET-MAD-S 1.6, learned from r²SCAN without spin), with D3(BJ) added, relaxed and ranked. In that search each took the lowest site that was left, and the earlier ones kept theirs, though DFT may have preferred other sites at each coverage. The best were also annealed from 450 K with a second learned potential. At each listed coverage DFT took a few steps from the best few of each search, and relaxed the lowest. A lower packing may exist.", "lower_forms": "In r²SCAN+rVV10, the search for a precursor's reactions on this layer found the cell with 4 molecules 0.12 eV lower and the layer with a hole 0.12 eV lower. DFT relaxed each such form, in which molecules or protons have moved. The energies below are the lowest forms', but the structures, their other properties and the run times are the first search's. ωB97M-V wasn't run on all those forms, so some energies lack it."}, "known_errors": ["This method's transition states missed our check against measurements: r²SCAN+rVV10 put 18 of 19, mostly of small molecules on silicon and metals, lower against the gas than experiments do, and was off by 0.38 eV on average (76% of their mean size, or 3.7 decades in a rate at 250 °C), and rev-vdW-DF2 by 0.30 eV (59%). A second check judged r²SCAN+rVV10's mean errors by pass marks that we fixed beforehand. Its measurements are mostly of small molecules, and its desorptions mostly of weakly bound ones, near 200 K. The 55 free-energy barriers to desorption from metals were 22% off, mostly too high, which passes, but is no better than guessing one value for all (rev-vdW-DF2 was 30% off, mostly too low, and misses). Without Au and Ag r²SCAN+rVV10's error is 32%, which would miss. The 31 on bare oxides and graphite were 18% off, which passes (rev-vdW-DF2 was 29% off, and misses). The 20 prefactors of desorption were 1.5 decades off, mostly too high, which only just passes, but is no better than guessing one value for all. The 16 free-energy barriers to a first reaction on metals were 26% off, mostly too low, which misses (rev-vdW-DF2 was 26% off, mostly too low, and misses). The 14 free-energy barriers to a layer's decomposition on metals were 51% off, mostly too high, which misses, and is no better than guessing one value for all (rev-vdW-DF2 was 50% off, and misses). The worst was four times too high, in a perfect layer that left its fragments no free site, and 3 more layers gave no value. The 10 chances that a precursor reacts at a collision were 4.2 decades off, too high in 8, which misses, and is no better than guessing one value for all (rev-vdW-DF2 was 4.0 decades off, too high in 8, and misses). About half of those references are our estimates from the dose that saturates a face, whereas the calculation is for its best site. The 12 chances that H₂ or CH₄ reacts at a collision with a metal were 1.6 decades off, too high in 12, which passes (rev-vdW-DF2 was 1.0 decades off, too high in 10, and passes). The 43 full layers' densities were 27% off, which misses. On metals the outcome was right for 42 of 43 molecules that react on heating, and 18 of 27 that leave whole, which misses. Another 5 of its slowest cases hadn't ended. No rate was checked for a precursor of Mo, Ru or Hf, on a native oxide, or for any precursor on a layer.", "Of 30 random early layers that were searched again, twice as hard and from another seed, 28 (nine on conductors) were compared in r²SCAN+rVV10, as the other two had since been given another form. The full layer's count changed in 10 (36%), by one molecule in seven and by two in three, so its density is rough. At the same coverage the mean energy of adding moved by 0.05 eV on average (4% of its mean size), either way. The first molecule's moved by over 0.1 eV in five, and by 0.69 eV (32%) at most.", "This is one patch of 1.5 nm² of one glass, whose sites differ from each other and from other patches'. It has strained small rings, and hollows about 5 Å deep.", "Every molecule takes one form, that of the first on the clean face, and counts only if it lies about as close to the face as that. Later reactions, such as further bonds to the face or cross-links, are left out, as are the barriers to adding each molecule. The cell holds a whole number of molecules, so the density comes in steps of 0.69 per nm². A real layer has disorder and gaps that so small a cell can't show.", "Energies are electronic ones, extrapolated to no smearing, with no zero-point, thermal or entropy terms and no spin–orbit coupling. They hold for this slab and coverage, and the slab's size wasn't varied for this case.", "These are calculated steps on ideal slabs, and no forecast of whether or where a film grows, even where the methods agree. A rule that we built on such steps called 22 of 50 published cases of selective deposition rightly (44%), where always saying “no selectivity” gets 25.", "The SiO₂ slab isn't in its lowest form. The values here count from the slab as it was prepared, unless they say otherwise."], "coverages": {"about": "An energy of adding is the equation's, for each molecule that was added since the row before, and is negative where that is favourable. Heights are those of each molecule's top atom above the clean face's four highest heavy atoms. The hidden share and the widest opening (a circle's diameter) are of the molecules' van der Waals spheres, seen from straight above. The spacing is the mean distance to the nearest molecule's foot. Charges are Bader's, for each molecule's largest fragment. All but the energies are r²SCAN+rVV10's.", "in_order": [{"molecules": 0, "per_nm2": 0.0, "protons_on_the_face": {"O–H": 6}, "dipole_e_Å": -0.49, "levels_from_the_vacuum_eV": {"highest_filled": -8.16, "lowest_empty": -1.93}}, {"molecules": 1, "per_nm2": 0.7, "energy_of_adding_eV": {"r²SCAN+rVV10": -0.46, "rev-vdW-DF2": -0.4, "optB88-vdW": -0.51, "HSE06-D3(BJ)": -0.53, "ωB97M-V": -0.5}, "bonds_to_the_face": {"O–Si": {"for_each_molecule": 1.0, "mean_Å": 1.67}}, "hydrogen_bonds": {"the face's O–H to its O": {"for_each_molecule": 1.0, "mean_Å": 1.8}}, "heights_Å": [2.4], "spacing_Å": 12.0, "hidden_share": 0.14, "widest_opening_Å": 11.5, "charge_e": -0.84, "protons_on_the_face": {"O–H": 5}, "dipole_e_Å": -0.19, "levels_from_the_vacuum_eV": {"highest_filled": -7.89, "lowest_empty": -1.53}}, {"molecules": 2, "per_nm2": 1.4, "bonds_to_the_face": {"O–Si": {"for_each_molecule": 1.0, "mean_Å": 1.67}}, "hydrogen_bonds": {"the face's O–H to its O": {"for_each_molecule": 1.5, "mean_Å": 1.86}}, "heights_Å": [1.4, 2.6], "spacing_Å": 4.6, "hidden_share": 0.3, "widest_opening_Å": 6.8, "charge_e": -0.84, "protons_on_the_face": {"O–H": 4}, "dipole_e_Å": -0.21, "levels_from_the_vacuum_eV": {"highest_filled": -7.84, "lowest_empty": -1.53}}, {"molecules": 3, "per_nm2": 2.1, "bonds_to_the_face": {"O–Si": {"for_each_molecule": 1.0, "mean_Å": 1.66}}, "hydrogen_bonds": {"the face's O–H to its O": {"for_each_molecule": 0.7, "mean_Å": 1.85}}, "heights_Å": [2.1, 2.5, 3.1], "spacing_Å": 4.4, "hidden_share": 0.47, "widest_opening_Å": 6.2, "charge_e": -0.85, "protons_on_the_face": {"O–H": 3}, "dipole_e_Å": -0.07, "levels_from_the_vacuum_eV": {"highest_filled": -7.74, "lowest_empty": -1.36}}, {"molecules": 4, "per_nm2": 2.8, "energy_of_adding": "In r²SCAN+rVV10 it's -0.02 eV between the first search's packings, and -0.14 between the lowest forms found. What lowered one of the two cells may lower the other too, so it probably lies between those.", "bonds_to_the_face": {"O–Si": {"for_each_molecule": 1.0, "mean_Å": 1.65}}, "hydrogen_bonds": {"the face's O–H to its O": {"for_each_molecule": 0.5, "mean_Å": 1.79}}, "heights_Å": [1.5, 2.1, 3.0, 3.6], "spacing_Å": 3.6, "hidden_share": 0.6, "widest_opening_Å": 4.1, "charge_e": -0.85, "protons_on_the_face": {"O–H": 2}, "dipole_e_Å": -0.44, "levels_from_the_vacuum_eV": {"highest_filled": -7.66, "lowest_empty": -1.81}}, {"molecules": 5, "per_nm2": 3.4, "is": "the full layer", "bonds_to_the_face": {"O–Si": {"for_each_molecule": 1.0, "mean_Å": 1.65}}, "hydrogen_bonds": {"the face's O–H to its O": {"for_each_molecule": 0.2, "mean_Å": 1.81}}, "heights_Å": [1.3, 2.1, 2.5, 3.0, 3.6], "spacing_Å": 3.8, "hidden_share": 0.73, "widest_opening_Å": 3.4, "charge_e": -0.85, "protons_on_the_face": {"O–H": 1}, "dipole_e_Å": -0.34, "levels_from_the_vacuum_eV": {"highest_filled": -7.48, "lowest_empty": -1.67}}, {"molecules": 6, "per_nm2": 4.1, "is": "one more than the full layer", "bonds_to_the_face": {"O–Si": {"for_each_molecule": 1.0, "mean_Å": 1.65}}, "heights_Å": [1.8, 1.8, 1.8, 2.6, 2.6, 2.8], "spacing_Å": 3.2, "hidden_share": 0.83, "widest_opening_Å": 3.0, "charge_e": -0.85, "dipole_e_Å": -0.23, "levels_from_the_vacuum_eV": {"highest_filled": -7.25, "lowest_empty": -1.56}}]}, "full_layer": {"criterion": "By our own criterion the layer is full once further molecules would each gain over 0.7 eV less than the first, on average. That includes 0.1 eV, as its first molecule lies deeper than in the separate calculation on the clean face. The rest is, roughly and within bounds of our own, how much more weakly a molecule could bind and still be taken up and stay at 200 °C.", "molecules": 5, "per_nm2": 3.4, "count_by_each_method_among_the_listed_coverages": {"r²SCAN+rVV10": 5, "rev-vdW-DF2": 5, "optB88-vdW": 5, "HSE06-D3(BJ)": 5}}, "values": [{"quantity": "the energy of adding the first molecule", "eV": {"r²SCAN+rVV10": -0.46, "rev-vdW-DF2": -0.4, "optB88-vdW": -0.51, "HSE06-D3(BJ)": -0.53, "ωB97M-V": -0.5}, "agreement": "The slab's 5 methods with dispersion agree on the sign, and span 0.13 eV, or 28% of r²SCAN+rVV10's value."}, {"quantity": "the mean energy of adding a molecule, up to the full layer", "eV": {"r²SCAN+rVV10": -0.19, "rev-vdW-DF2": -0.14, "optB88-vdW": -0.28, "HSE06-D3(BJ)": -0.26, "ωB97M-V": -0.27}, "agreement": "The slab's 5 methods with dispersion agree on the sign, and span 0.14 eV, or 74% of r²SCAN+rVV10's value."}], "structure": {"about": "The full layer as r²SCAN+rVV10 relaxed it, in Å, without the hydrogens on carbon. The vacuum lies along +z.", "cell_in_the_plane": [[12.05, 0.0], [-0.18, 12.04]], "molecules": ["C 11.79 -1.26 17.11; S 12.33 0.26 16.41; O 13.14 -0.01 15.25; O 10.98 0.92 15.91; O 12.84 1.10 17.44", "C 12.84 4.18 17.84; S 11.36 4.89 17.24; O 11.07 6.11 17.93; O 11.79 5.23 15.75; O 10.33 3.89 17.15", "C 6.37 10.03 17.39; S 7.77 10.09 16.33; O 8.35 8.80 16.18; O 7.14 10.46 14.90; O 8.61 11.18 16.72", "C 7.12 3.76 18.51; S 6.32 2.60 17.46; O 4.96 2.97 17.25; O 7.12 2.91 16.11; O 6.63 1.27 17.88", "C 4.86 5.26 14.78; S 5.76 6.43 15.75; O 5.42 6.28 17.13; O 7.25 5.90 15.63; O 5.65 7.72 15.14"], "atoms_of_the_face_that_they_are_bonded_to": "Si 5.88 11.36 14.38; Si 10.21 0.72 14.47; Si 8.48 5.68 14.56; Si 7.30 1.97 14.78; Si 11.27 6.52 14.84"}, "run_times": ["search for a layer's packing with the learned potential PET-MAD and D3(BJ), 7 runs (109 to 157 atoms): 2 to 779 s each on 32 vCPUs (AMD EPYC, Intel Xeon).", "r²SCAN+rVV10 relaxation, with the learned potential PET-MAD choosing the steps, 3 runs (101 to 125 atoms): 23 to 140 s each on 16 vCPUs (AMD EPYC).", "r²SCAN+rVV10 single point, with a search for lower electronic states, 9 runs (101 to 137 atoms): 48 to 90 s each on 16 vCPUs (AMD EPYC, Intel Xeon).", "anneals by molecular dynamics, and relaxations with a learned potential, and not DFT, 6 runs (107 to 137 atoms): 111 to 206 s each on one shared H100.", "r²SCAN+rVV10 start of a relaxation, with the learned potential PET-MAD choosing the steps, 30 runs (107 to 137 atoms): 39 to 173 s each on 16 vCPUs (AMD EPYC).", "r²SCAN+rVV10 relaxation of a molecule in the DFT code, with the learned potential PET-MAD choosing the steps, 2 runs (3 to 9 atoms): 25 to 33 s each on 8 vCPUs (AMD EPYC).", "r²SCAN+rVV10 single point of a molecule in the DFT code, with a search for lower electronic states, 2 runs (3 to 9 atoms): 23 to 40 s each on 8 vCPUs (AMD EPYC).", "search for a layer's weakest molecule with the learned potential PET-MAD and D3(BJ) (141 atoms): 181 s on 16 vCPUs (AMD EPYC).", "rev-vdW-DF2 single point, with a search for lower electronic states, 7 runs (101 to 137 atoms): 35 to 68 s each on 16 vCPUs (AMD EPYC).", "optB88-vdW single point, with a search for lower electronic states, 7 runs (101 to 137 atoms): 28 to 65 s each on 16 vCPUs (AMD EPYC).", "HSE06-D3(BJ) single point, with a search for lower electronic states, 6 runs (101 to 131 atoms): 14 to 20 s each on one H200.", "ωB97M-V single point, with a search for lower electronic states, 6 runs (101 to 137 atoms): 29 to 34 s each on one H200.", "ωB97M-V single point, with a search for lower electronic states (119 atoms): 31 s on one H100.", "HSE06-D3(BJ) single point, with a search for lower electronic states (137 atoms): 17 s on one H100.", "rev-vdW-DF2 single point of a molecule in the DFT code, with a search for lower electronic states, 2 runs (3 to 9 atoms): 18 to 30 s each on 8 vCPUs (AMD EPYC).", "optB88-vdW single point of a molecule in the DFT code, with a search for lower electronic states, 2 runs (3 to 9 atoms): 16 to 35 s each on 8 vCPUs (AMD EPYC).", "HSE06-D3(BJ) single point of a molecule in the DFT code, with a search for lower electronic states, 2 runs (3 to 9 atoms): 20 to 34 s each on 8 vCPUs (AMD EPYC).", "ωB97M-V single point of a molecule in the DFT code, with a search for lower electronic states, 2 runs (3 to 9 atoms): 52 to 105 s each on 8 vCPUs (AMD EPYC)."]}